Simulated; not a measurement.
{"material": "P4/mmm TaRu(101) on Fm-3m Pd(110)", "family": "joints between two conductors", "design": {"substrate": "Pd", "film": "TaRu", "fit": 1}, "method": "One abrupt interface between two stoichiometric slabs in vacuum, at 0 K, with the film strained to the substrate. Indices are on the axes of each space group's standard setting. Each crystal was relaxed beforehand in r²SCAN+rVV10 in VASP. The learned potential PET-MAD ranked its faces and endings, and with D3 chose the arrangement, and but for magnetic metals and some other magnets set the film's thinning and inner displacements and each slab's far face, which DFT holds as they are. r²SCAN+rVV10 in our DFT code (PAW, 480 eV, dipole correction) relaxed up to 6 Å on each side of the interface, and the same atoms of each slab alone, for up to three pairs of endings. The values are those of the pair with the highest work of separation less the cost of its two cuts, which is the potential's less what the bare slabs gain in DFT.", "check_against_measurements": {"summary": "The works were compared with published values for 30 pairs. The 6 pairs of solid elements, whose values rest on estimated surface energies, were 0.27 J/m² off (root mean square), but the 24 of a metal on a carbide, nitride or boride, mostly measured as liquid drops and then raised by 28% (the median by which the solid metals' calculated surface energies exceed their liquids' measured surface tensions), were 1.3 J/m² too high on average, and their differences hardly beat predicting none (1.15 against 1.26 J/m²). The work functions of 41 faces, nearly all of elements, were 0.31 eV off, and 0.11 eV too low on average. Works between other compounds, and the distance, are unchecked. About a fifth of the library was added after this comparison: most of its magnets, ordered alloys and semimetals, every crystal of over 24 atoms, and those with Pr, Nd or a noble gas.", "properties": {"work of separation": {"bar": "missed, with an error in a change of 1.18 J/m², against a bar of 0.45 and 1.44 for predicting no change", "least_change_taken_as_resolved": "1.45 J/m²"}, "contact potential": {"bar": "missed, with an error in a change of 0.41 eV, against a bar of 0.30 and 0.82 for predicting no change", "least_change_taken_as_resolved": "0.45 eV"}}}, "warnings": ["Nothing tests how far the two crystals would react in time, or whether this interface could be grown. Other faces, endings or oxygen contents can give very different values."], "substrate": {"formula": "Pd", "space_group": "Fm-3m", "lattice_lengths_A": [3.897, 3.897, 3.897], "face": "(110)", "cells_in_the_ending": 1, "outer_planes_before_relaxing": "Pd, Pd at 1.4 Å, Pd at 2.8 Å", "bare_work_function_eV": 4.86}, "film": {"formula": "TaRu", "space_group": "P4/mmm", "lattice_lengths_A": [3.042, 3.042, 3.378], "face": "(101)", "cells_in_the_ending": 1, "outer_planes_before_relaxing": "TaRu, TaRu at 2.3 Å", "on_the_relaxed_bare_face": "each element's outermost atom lies at a depth of 0.0 Å for Ta and 0.2 Å for Ru", "note": "The lattice lengths are the unstrained crystal's, and the bare levels the strained film's.", "bare_work_function_eV": 4.55}, "fit": "3 cells of TaRu(101) on 4 of Pd(110), with [1-1-1] along [1-10], in 43.0 Å² and 72 atoms; the film is strained by +4.6% and −1.0% in the plane and −2.3% along its normal", "values": {"work_of_separation_J_per_m2": 4.8, "shortest_distance_across_A": 2.41, "contact_potential_eV": -0.31}, "standard_errors": {}, "definitions": {"work_of_separation_J_per_m2": "The energy to part the interface into two relaxed slabs, with the film still strained.", "shortest_distance_across_A": "The shortest distance between an atom of the substrate and one of the film.", "contact_potential_eV": "The film's work function less the substrate's, on the bare faces that join."}, "search": ["the learned potential PET-MAD, with D3's dispersion, relaxed 32 placings, and has a work of separation of 5.06 J/m² for this one", "TaRu ends, before relaxing and in one cell of its face, in TaRu, TaRu at 2.3 Å"], "other_endings": [], "bonding": "shortest distance across 2.41 Å (Ta–Pd, the film's atom first); contacts within 1.17 times their covalent radii and 0.7 Å of both atoms' shortest: Ta–Pd 14.0 per nm² at 2.41–2.63 Å, Ru–Pd 14.0 per nm² at 2.65–2.92 Å", "structure": {"cell_A": [[5.512, 0.0, 0.0], [0.0, 7.794, 0.0], [0.0, 0.0, 38.4]], "symbols": "Pd Pd Pd Pd Pd Pd Pd Pd Pd Pd Pd Pd Pd Pd Pd Pd Pd Pd Pd Pd Pd Pd Pd Pd Pd Pd Pd Pd Pd Pd Pd Pd Pd Pd Pd Pd Ta Ru Ta Ru Ta Ru Ta Ru Ta Ru Ta Ru Ta Ru Ta Ru Ta Ru Ta Ru Ta Ru Ta Ru Ta Ru Ta Ru Ta Ru Ta Ru Ta Ru Ta Ru", "substrate_atoms": 36, "positions_from_the_learned_potential_A": [[0.01, 7.79, 7.22], [1.38, 1.95, 8.49], [0.01, 0.0, 9.91], [1.38, 1.95, 11.28], [0.0, 0.0, 12.63], [1.38, 1.95, 13.99], [0.0, 7.74, 15.37], [1.36, 1.94, 16.68], [0.19, 0.01, 18.09], [0.01, 3.9, 7.22], [1.38, 5.85, 8.49], [0.01, 3.9, 9.91], [1.38, 5.85, 11.28], [0.0, 3.9, 12.63], [1.39, 5.85, 14.02], [0.0, 3.95, 15.37], [1.41, 5.81, 16.89], [5.33, 3.88, 18.09], [2.76, 7.79, 7.22], [4.14, 1.95, 8.49], [2.76, 0.0, 9.91], [4.13, 1.95, 11.28], [2.76, 0.0, 12.63], [4.14, 1.95, 13.99], [2.76, 7.77, 15.37], [4.17, 1.95, 16.68], [2.9, 0.15, 18.08], [2.76, 3.9, 7.22], [4.14, 5.85, 8.49], [2.76, 3.9, 9.91], [4.13, 5.85, 11.28], [2.76, 3.9, 12.63], [4.13, 5.85, 14.02], [2.76, 3.92, 15.37], [4.11, 5.87, 16.9], [2.63, 3.75, 18.08], [0.99, 7.12, 31.18], [0.07, 1.9, 30.99], [4.66, 0.61, 28.98], [1.91, 0.61, 28.94], [0.95, 7.13, 26.73], [0.03, 1.93, 26.73], [4.6, 0.63, 24.55], [1.85, 0.62, 24.55], [0.93, 7.11, 22.28], [0.01, 1.94, 22.46], [4.51, 0.71, 20.1], [1.72, 0.68, 20.38], [2.82, 1.92, 31.18], [1.91, 4.5, 30.99], [0.98, 3.21, 28.98], [3.74, 3.2, 28.94], [2.79, 1.93, 26.73], [1.87, 4.53, 26.73], [0.95, 3.26, 24.55], [3.69, 3.26, 24.55], [2.77, 1.94, 22.35], [1.87, 4.56, 22.33], [1.02, 3.18, 20.1], [3.81, 3.21, 20.38], [4.66, 4.52, 31.18], [3.75, 7.1, 30.99], [2.82, 5.81, 28.98], [0.07, 5.8, 28.94], [4.62, 4.53, 26.73], [3.71, 7.13, 26.73], [2.77, 5.84, 24.55], [0.02, 5.84, 24.54], [4.61, 4.57, 22.28], [3.67, 7.12, 22.32], [2.76, 5.85, 19.56], [0.02, 5.84, 20.27]], "relaxed_positions_A": [[0.01, 7.79, 7.22], [1.38, 1.95, 8.49], [0.01, 0.0, 9.91], [1.38, 1.95, 11.28], [0.0, 0.0, 12.63], [1.38, 1.94, 14.01], [0.0, 7.8, 15.36], [1.37, 1.95, 16.82], [0.16, -0.09, 18.09], [0.01, 3.9, 7.22], [1.38, 5.85, 8.49], [0.01, 3.9, 9.91], [1.38, 5.85, 11.28], [0.0, 3.9, 12.63], [1.39, 5.85, 14.01], [0.01, 3.89, 15.36], [1.4, 5.82, 16.75], [5.37, 3.99, 18.09], [2.76, 7.79, 7.22], [4.14, 1.95, 8.49], [2.76, 0.0, 9.91], [4.13, 1.95, 11.28], [2.76, 0.0, 12.63], [4.14, 1.95, 14.01], [2.75, 7.82, 15.39], [4.16, 1.95, 16.83], [2.87, 0.0, 18.13], [2.76, 3.9, 7.22], [4.14, 5.85, 8.49], [2.76, 3.9, 9.91], [4.13, 5.85, 11.28], [2.76, 3.9, 12.63], [4.13, 5.84, 14.01], [2.77, 3.87, 15.39], [4.12, 5.87, 16.75], [2.66, 3.89, 18.13], [1.0, 7.11, 31.2], [0.08, 1.9, 31.01], [4.66, 0.61, 29.01], [1.91, 0.6, 28.97], [0.96, 7.12, 26.76], [0.04, 1.93, 26.76], [4.6, 0.63, 24.58], [1.85, 0.62, 24.56], [0.92, 7.12, 22.31], [0.01, 1.94, 22.46], [4.52, 0.71, 20.06], [1.71, 0.71, 20.4], [2.83, 1.92, 31.2], [1.92, 4.5, 31.01], [0.99, 3.21, 29.01], [3.75, 3.2, 28.97], [2.8, 1.93, 26.76], [1.88, 4.52, 26.76], [0.94, 3.25, 24.58], [3.69, 3.26, 24.56], [2.76, 1.95, 22.36], [1.85, 4.56, 22.35], [1.01, 3.18, 20.06], [3.82, 3.18, 20.4], [4.67, 4.51, 31.2], [3.75, 7.09, 31.01], [2.83, 5.8, 29.01], [0.08, 5.8, 28.97], [4.63, 4.52, 26.76], [3.71, 7.12, 26.76], [2.77, 5.84, 24.58], [0.01, 5.84, 24.55], [4.6, 4.56, 22.31], [3.67, 7.13, 22.35], [2.76, 5.84, 19.77], [0.0, 5.84, 20.34]], "largest_force_eV_per_A": 0.034}, "run_times": ["structure search with the learned potential PET-MAD and D3 (72 atoms): 96 s on 16 vCPUs (AMD EPYC).", "r²SCAN+rVV10 relaxation of a slab in our DFT code, 3 runs (36 to 72 atoms): 27 to 169 s each on 16 vCPUs (AMD EPYC).", "r²SCAN+rVV10 single point of a slab in our DFT code, 3 runs (36 to 72 atoms): 28 to 148 s each on 16 vCPUs (AMD EPYC)."]}